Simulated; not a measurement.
{"formula": "Pb2(CO3)F2", "space_group": "Pbcn", "property": "band gap under pressure", "method": {"name": "r²SCAN, from cells of slightly less and more volume with the shape and atoms relaxed, at 0 K", "program": "dft", "known_error": "In our tests of r²SCAN on nine mostly stiff crystals without moments, the gap's dE/d ln V was on average 1.0 eV from the measured one and its dE/dP 7 meV per GPa, though a soft crystal's error per GPa can be many times that."}, "notes": ["The slopes leave out spin–orbit coupling, which can change them.", "The remaining notes are on the crystal's structure and ground state.", "The gap in r²SCAN is typically 20 to 30% too narrow, by our tests.", "With spin–orbit coupling a gap in r²SCAN is usually too narrow, so it needn't be nearer the real one than the gap without."], "caution": "Some of these results are doubtful; see the notes after them.", "values": {"gap_slope_with_pressure_meV_per_GPa": 3.3, "gap_slope_with_log_volume_eV": -0.18, "least_direct_gap_slope_with_log_volume_eV": -1.02, "hydrostatic_bulk_modulus_GPa": 53.6}, "structure": {"cell": {"a": 8.074, "b": 8.341, "c": 6.83}, "sites": [["Pb", "8d", 0.1841, 0.1581, 0.0522], ["C", "4c", 0, 0.5188, 0.25], ["O", "4c", 0, 0.6731, 0.25], ["O", "8d", 0.1302, 0.4417, 0.1943], ["F", "8d", 0.1124, 0.1123, 0.3988]], "relaxed_in": "r²SCAN", "starting_structure": "a calculated one from the Materials Project"}, "ground_state": {"method": "r²SCAN", "program": "dft", "energy_above_hull_meV_per_atom": 0, "band_gap_eV": 4.02, "band_gap_with_spin_orbit_eV": 3.63, "magnetic_order": "none"}, "notes_on_the_results": {"notes": ["With 2% less and more volume (steps of 0.02 in ln V), and the shape and atoms relaxed, the pressure changes by +1.17 and −0.97 GPa, which is a bulk modulus of 53.6 GPa. Each 1% of volume changes a by 0.09%, b by 0.24% and c by 0.67%.", "The r²SCAN gap changes by +4 meV when squeezed and by −3 meV when stretched, so dE/d ln V is −0.18 eV and dE/dP is 3.3 meV per GPa.", "The least direct gap changes by +20 meV when squeezed and by −21 meV when stretched, so its dE/d ln V is −1.02 eV and its dE/dP is 19.0 meV per GPa.", "A slope of under 1 eV in the volume is within the method's error, so even its sign is unsure."]}, "run_times": {"this_property": ["r²SCAN relaxation in a fixed cell, 6 runs (32 atoms, 96 k-points): from 17 s (1 step) to 49 s (6 steps) on 16 vCPUs (AMD EPYC), summing to 3.6 min.", "r²SCAN single point with band energies, 3 runs (32 atoms, 24 k-points, bands at 31 k-points): 13 s each on 16 vCPUs (AMD EPYC), summing to 39 s.", "Together these used 68 vCPU-minutes."]}}